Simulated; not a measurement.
{"formula": "LaNiIrAl5", "space_group": "Imm2", "property": "optical response and colour of a metal", "method": {"name": "r²SCAN", "program": "dft", "known_error": "In our tests on 21 metals, its reflectance near 633 nm missed the measured one by 4 percentage points in the median, but by 19 to 28 in copper, TiN and AuAl₂, and in an earlier test by 38 in VN."}, "notes": ["The spectrum is that of independent particles, without local fields or spin–orbit coupling. The free electrons' damping isn't calculated, but taken as 0.1 eV. The transitions between bands are smeared by 0.1 eV, and their lifetimes, which would smooth peaks and dips, are left out.", "A reflectance is a flat surface's at normal incidence, and the colour is that of its mirror reflection in daylight. They and ε are means over polarisations. The film is free-standing and has that mean ε, and the sunlight is AM1.5G. The sphere is far smaller than the wavelength, and a value for a range is a mean over photon energy.", "r²SCAN misplaces the f levels of La, so the transitions from or to them are unreliable.", "The lowest plasmon is taken as the first energy at which ε₁ rises through zero with an ε₂ under 2, or under 5 if that zero is sharp. The strongest peak of energy loss can lie far higher. Over 8 eV ε₁ often grazes zero, so the plasmon can be many eV wide, and another zero could have counted. Its energy hasn't been tested against measurement."], "structure": {"cell": {"a": 4.062, "b": 7.143, "c": 9.821}, "sites": [["La", "2a", 0, 0, 0], ["Ni", "2b", 0, 0.5, 0.2428], ["Ir", "2b", 0, 0.5, 0.7705], ["Al", "2b", 0, 0.5, 0.0124], ["Al", "4d", 0, 0.1849, 0.6648], ["Al", "4d", 0, 0.1928, 0.3425]], "relaxed_in": "r²SCAN", "starting_structure": "a calculated one from the Open Quantum Materials Database"}, "values": {"unscreened_plasma_energy_of_free_electrons_eV": 4.51, "least_unscreened_plasma_energy_over_polarisations_eV": 3.78, "polarisation_of_plasmon_and_onset": "along a", "lowest_plasmon_eV": 15.19, "interband_onset_eV": null, "reflectance_percent": {"450 nm": 51, "550 nm": 54, "633 nm": 53, "650 nm": 54}, "permittivity_at_633_nm": {"ε1": -1.0, "ε2": 18}, "interband_ε2": {"0.5 eV": 45, "0.75 eV": 39, "1 eV": 36, "1.25 eV": 31, "1.5 eV": 24, "2 eV": 18, "3 eV": 13, "5 eV": 9.1}, "plasmonic_quality_−ε1/ε2_at_633_nm": 0.06, "colour_CIELAB": {"L*": 78, "a*": -1, "b*": 3, "C*": 3}, "sunlight_absorbed_by_an_opaque_piece_percent": 41, "daylight_through_a_10_nm_film_percent": 25, "width_of_hyperbolic_range_eV": 0.0, "absorption_of_a_small_sphere_in_water_um2_per_um3": {"400 to 700 nm": 17, "700 to 1350 nm": 5.3}, "mean_interband_ε2_from_800_to_2500_nm": 34}, "ground_state": {"method": "r²SCAN", "program": "dft", "energy_above_hull_meV_per_atom": 36, "magnetic_order": "none"}, "notes_on_the_results": {"notes": ["The free electrons' plasma energy is 4.51 eV (5.1 along a, 3.8 along b and 4.5 along c). The plasmon is given for light polarised along a, where the crystal conducts best. That polarisation's ε₁ first rises through zero at 2.14 eV, but with an ε₂ of 16 that is too damped to count as a plasmon. The lowest zero that is sharp, or has little loss, is the plasmon at 15.19 eV.", "For light polarised along a, the ε₂ of the transitions between bands is already over 1 at 0.3 eV, the lowest energy that is looked at, so no onset is given. A clear window, in which it stays under 1 just above the plasmon, is looked for only where the plasmon lies under 5 eV.", "At 633 nm, by axis, ε is −1.3 + 15i along a, 0.27 + 20i along b and −2.0 + 17i along c. Depending on the polarisation, it reflects 51% along a, 54% along b and 54% along c, a contrast of 3 points.", "The absorption of a small sphere of it in water has no strong, clear peak between 0.5 and 5 eV, but rises to 57 μm² per μm³ by 5 eV. The sphere's plasmon needs ε₁ near −3.5 and a small ε₂.", "From 3.10 eV to 4.40 eV, ε₁ is negative for one polarisation and positive for another, and that is the widest of several such stretches. But to count as hyperbolic it has to be larger in size than ε₂ in both, and no such range is 0.05 eV wide. Within that stretch it comes nearest at 4.12 eV, where ε is −1.1 + 10i along a, −1.7 + 10i along b and 1.3 + 10i along c."]}, "run_times": {"this_property": ["r²SCAN single point with independent-particle optics (8 atoms, 432 k-points, 216-point k-mesh for the optics, 97 bands, k·p interpolation between the k-points): 78 s on 4 vCPUs (AMD EPYC)."]}}